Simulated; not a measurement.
{"formula": "RbGaUCl6", "space_group": "P-31c", "property": "effective masses", "method": {"name": "r²SCAN+U without spin–orbit coupling or phonons, as the bare bands' conductivity masses, averaged over each edge's carriers at 300 K", "program": "The DFT code and BoltzTraP2 26.3.1"}, "notes": ["A carrier's mass is the harmonic mean over directions.", "The distance to the next band is the least at one k-point, among the states within 0.1 eV of the edge.", "A density-of-states mass is that of one band with both spins which would hold as many carriers.", "The moments are held in their order, which a real crystal may have lost at 300 K. Another order, even of nearly the same energy, can halve or double a heavy mass.", "Values are capped at 50 mₑ. A heavier mass is only rough, and the interpolation's noise can make it far too light.", "These masses can depend strongly on the U, and with the same U two codes differed by a quarter in one of our tests. Real carriers in such a crystal may hop as small polarons, which are left out.", "In reality an actinide's 5f bands are much changed by spin–orbit coupling and by correlation, which are left out, so the figures for any edge that is made of them are only a rough guide.", "Coordinates of k are in the reciprocal axes of the conventional cell.", "The remaining notes are on the crystal's structure and ground state.", "The ground state's moments on uranium are the spins alone, without the orbital moments that spin–orbit coupling brings. The real moments on uranium, and their order, may be quite different, or they may vanish.", "In our tests on UO₂, CeO₂ and CeF₃, the gap in r²SCAN+U was about 1 to 3 eV too narrow (against the measured gaps in Chen and Kaltsoyannis, J. Phys. Chem. C 126, 11426, 2022; Lukens et al., Chemical Science, 2023; and Itoh et al., Journal of Luminescence, 2009).", "With spin–orbit coupling a gap in r²SCAN+U is usually too narrow, so it needn't be nearer the real one than the gap without.", "r²SCAN+U can choose the wrong magnetic order, or give one to a crystal that really has none."], "caution": "Some of these results are doubtful; see the notes after them.", "structure": {"cell": {"a": 7.479, "c": 13.363}, "sites": [["Rb", "2b", 0, 0, 0], ["Ga", "2c", "1/3", "2/3", 0.25], ["U", "2d", "2/3", "1/3", 0.25], ["Cl", "12i", 0.0354, 0.387, 0.6366]], "relaxed_in": "r²SCAN+U (U = 1 eV on uranium)", "starting_structure": "a calculated one from the Alexandria database"}, "values": {"electron_mass_mₑ": "over 50", "electron_density_of_states_mass_mₑ": 23, "effective_density_of_conduction_states_at_300_K_per_cm3": 2.8e+21, "conduction_bottom_at": "near k = (0.33, 0.33, 0.11)", "distance_to_the_next_conduction_band_of_its_spin_eV": 0.0, "distance_to_the_conduction_bottom_of_the_other_spin_eV": 0.89, "hole_mass_mₑ": 5.4, "hole_masses_by_direction_mₑ": {"in the ab plane": 3.7, "along c": "over 50"}, "hole_density_of_states_mass_mₑ": 3.8, "effective_density_of_valence_states_at_300_K_per_cm3": 1.9e+20, "valence_top_at": "Γ", "distance_to_the_next_valence_band_of_its_spin_eV": 0.0, "distance_to_the_valence_top_of_the_other_spin_eV": 0.54}, "ground_state": {"method": "r²SCAN+U", "program": "dft", "energy_above_hull_meV_per_atom": 121, "magnetic_order": "ferromagnetic", "kind_of_order_is_decided_in_this_method": false}, "notes_on_the_results": {"notes": ["Electrons, whose edge lies at a point near k = (0.33, 0.33, 0.11): 260 mₑ in all directions. Their density-of-states mass, that of one band with both spins which would hold as many carriers as all their valleys do, is 23.0 mₑ. At the edge's own wavevector, the next band of its spin lies 0.02 eV higher. Among the states within 0.1 eV of the edge, that vertical distance falls to zero. The other spin's edge lies about 0.89 eV higher.", "Holes, whose edge lies at Γ: 3.68 mₑ in the ab plane and 85 along c, with a harmonic mean of 5.40. Their density-of-states mass, that of one band with both spins which would hold as many carriers as all their valleys do, is 3.84 mₑ. At the edge's own wavevector, the next band of its spin lies 0.03 eV lower. Among the states within 0.1 eV of the edge, that vertical distance falls to zero. The other spin's edge lies about 0.54 eV lower.", "HSE06 puts the conduction bottom at M, so the electrons' masses may differ from these.", "The gap of these bands, 1.73 eV, is well under HSE06's, 3.02, so their edges may be other states than the real ones, or have other shapes.", "The remaining notes are on the crystal's structure and ground state.", "The magnetic order is undecided, since the lowest states are too close to rank with confidence. The spins lie 7.5 Å or more apart and hardly couple, so they would be paramagnetic at all but the lowest temperatures."], "on_the_method": {"known_error": "We have no test on magnets or on bands as narrow as its electrons' and holes', whose masses depend strongly on the functional and the U, and whose real carriers often hop as small polarons."}}, "run_times": {"this_property": ["r²SCAN+U single point with band energies, 5 runs (18 atoms, 75 k-points, spin-polarised): from 19 s (bands at 17 k-points) to 1.8 min (bands at 320 k-points) on 16 vCPUs, summing to 4.9 min.", "BoltzTraP2, band interpolation and Boltzmann transport (18 atoms, 8 bands, 94 irreducible k-points): 4 s on 4 vCPUs (AMD EPYC).", "Together these used 79 vCPU-minutes."]}}